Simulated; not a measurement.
{"formula": "Li3NbO4", "space_group": "I-43m", "property": "point defect", "of": {"defect": "interstitial H"}, "method": {"name": "HSE06 supercell at one k-point, with the atoms relaxed from where r²SCAN left them after a search in PBEsol, and corrected for its size, with r²SCAN's changes of energy in a larger supercell of 256 atoms", "program": "VASP 6.6.1, with our DFT code for the band gap and the permittivities, and pydefect 0.10.1 for the correction", "known_error": "Hydrogen's levels were 0.09 eV from measured ones on average in eight semiconductors, though in wide gaps it came out deep where a shallow state is also seen; those tests had no larger supercell and no relaxation in the hybrid."}, "notes": ["Only its likeliest places were calculated, so a lower one may have been missed. Only the nearest neighbours are listed, so longer bonds may be left out.", "In such a compound of Nb, HSE06's gap may be too wide as well as too narrow, and the levels' depths err with it.", "The remaining notes are on the crystal's structure and ground state.", "In a wide-gap oxide of Ti, V, Nb, Ta, Mo or W, the gap in r²SCAN is typically 0 to 15% below the measured edge of absorption, by our tests."], "values": {"host_band_gap_eV": 5.64, "stable_charges": [1, -1], "further_charges_may_be_stable": true, "transition_levels": [{"charges": "+1/-1", "above_valence_band_eV": 4.7, "below_conduction_band_eV": 0.95}]}, "structure": {"cell": {"a": 8.397}, "sites": [["Li", "24g", 0.1211, 0.1211, 0.3937], ["Nb", "8c", 0.3594, 0.3594, 0.3594], ["O", "8c", 0.1134, 0.1134, 0.1134], ["O", "24g", 0.123, 0.123, 0.6372]], "relaxed_in": "r²SCAN", "starting_structure": "a measured one from the Crystallography Open Database"}, "ground_state": {"method": "r²SCAN", "program": "our DFT code", "energy_above_hull_meV_per_atom": 0, "magnetic_order": "none"}, "notes_on_the_results": {"notes": ["Charges from +1 to −1 were calculated, in a supercell of 128 atoms whose images lie 11.9 Å apart. There, at one mean-value k-point, away from Γ, VASP relaxed 23 defect structures with PBEsol, and then, with r²SCAN, the best at each charge that the defect held. A relaxation stops, often at its first step in the second functional, once it is predicted to gain under 4 meV more in the first or 8 meV in the second, and that gain is counted. One that runs out of steps may have up to 50 meV left. The size correction (after Kumagai and Oba) uses a static permittivity of 17.3.", "VASP then relaxed the perfect cell and four of the defect's structures in HSE06, on the same lattice. The perfect cell's atoms moved by up to 0.02 Å, which gained 0.21 eV, and the defect's structures were given the same moves beforehand. The valence-band top is the perfect cell's highest level, moved by r²SCAN's step from its k-point to the true top. The gap of 5.64 eV is HSE06's by our DFT code on r²SCAN's structure, plus the 0.13 eV by which relaxing widened it at the cell's k-point.", "With r²SCAN, VASP also relaxed the states that are stable or nearly so in a larger supercell, of 256 atoms whose images lie 14.5 Å apart, and corrected them likewise. That changed their energies by −0.02 eV at +1, +0.02 eV at 0 and −0.02 eV at −1. HSE06 wasn't run in that cell, and its energies at those charges are given the same changes.", "As the Fermi level rises through the gap, the defect's charge goes from +1 to −1. (+1/−1) lies 4.70 eV above the valence-band top and 0.95 eV below the conduction-band bottom. It takes more than one electron at once, but there the charge 0 lies 0.08 eV higher, so near that a negative U isn't shown.", "Counting from the valence-band top, the study from r²SCAN's energies, in HSE06's gap of 5.51 eV on r²SCAN's structure, has (+1/−1) at 4.61 eV.", "At a charge of +1, it has 1 O at 0.96 Å. At a charge of −1, it has 2 Nb at 1.79 Å, 2 Li at 1.94 Å and 4 O at 1.96 to 2.04 Å.", "The defect's own relaxation in HSE06 gained 0.01 eV at +1, 0.06 eV at 0 and 0.01 eV at −1.", "From H₂ gas at 1000 K and 1 bar, whatever else that would form, H⁺ costs −2.25 eV with the Fermi level at the valence-band top.", "The following capture's numbers are only for information, and aren't settled, since one of its two states isn't counted as stable. At a charge of −1 the defect can capture a hole from the valence-band top, which frees 4.62 eV. The atoms then move, by 5.2 amu^½ Å in mass-weighted distance, and give 3.33 eV to phonons, so the emission peaks at 1.29 eV. Of that relaxation, 0.40 eV is the correction for the cell's size, mostly for the ions' polarisation beyond it. The motion and its forces are only those within the cell. By the forces that set off that motion, the phonons' mean energy is 63 meV, and so the Huang–Rhys factor is 53. That makes the band 1.08 eV wide at half its height in the cold, and 1.18 eV at 300 K. The two states' parabolas cross 0.13 eV up, which is the classical barrier to capture without light. Any error in HSE06's gap passes into these energies. This capture is at the level (0/−1), 4.62 eV above the valence-band top and 1.02 eV below the conduction-band bottom. That isn't among the levels above, since the state at a charge of 0 misses being stable by 0.08 eV where it comes nearest. In that state, with one unpaired electron and 79% of the atoms' spin on one Nb, it has 1 O at 0.98 Å."]}, "run_times": {"this_property": ["Our DFT code, r²SCAN single point (32 atoms, 32 k-points): 11 s on 4 vCPUs (AMD EPYC).", "Our DFT code, HSE06 single point with band energies (32 atoms, 3×3×3 k-mesh, bands at 3 k-points): 59 s on 16 vCPUs (AMD EPYC).", "Our DFT code, r²SCAN single point with band energies (32 atoms, 4×4×4 k-mesh, bands at 4 k-points): 7 s on 4 vCPUs (AMD EPYC).", "Our DFT code, r²SCAN DFPT Γ-point phonons, permittivity and Born charges with their ground state (32 atoms, 32 k-points, further k-points of its own for the field's response): 29 s on 16 vCPUs (AMD EPYC).", "pydefect, finite-size charge corrections, 34 runs: 2 to 4 s each on 4 vCPUs (AMD EPYC), summing to 83 s.", "Its runs, timed or not, include those on the perfect crystal, and the semilocal search for the defect's structures."]}}